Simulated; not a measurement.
{"material": "amorphous Be₂Ga₂O₅ on 4H-SiC", "family": "amorphous insulators on GaN and silicon carbide", "design": {"channel": "4H-SiC", "host": "Be", "guest": "Ga", "share": 0.5, "nitrogen": 0}, "what": "one periodic stack of amorphous Be₂Ga₂O₅ and 4H-SiC(0001), with two interfaces", "formula": "Be28Ga28C120H24O82Si120", "method": "Quenched from the melt with the learned potential PET-MAD, and partly relaxed in r²SCAN with the channel's inner planes held. The barriers use this stack's line-up, HSE06 edges for the channel, and dielectric-dependent PBE0 edges for the vibrating glass. The channel is two mirrored halves, whose backs are capped with hydrogen and face each other across a gap.", "check_against_measurements": {"summary": "Barriers for holes were compared with 18 photoemission values from three groups, mostly of simple oxides on GaN. A change of insulator within one group's values was 0.63 eV off, against 1.03 eV for predicting no change, but among the metal oxides alone it was hardly better than predicting no change. Barriers for electrons failed the same check (1.6 eV off, no better than no change), and oxynitrides, the interface's own dipole and the other properties are unchecked.", "properties": {"barrier for holes": {"bar": "missed, with an error in a change of 0.63 eV, where 0.5 was allowed and predicting no change gives 1.03", "least_change_taken_as_resolved": "0.65 eV"}}, "failed": {"barrier for electrons": "an error in a change of 1.63 eV, against a bar of 0.50 and 1.60 for predicting no change"}}, "known_limit": "Against 12 measured cases on GaN and SiC, ten of this method's conduction edges were within about 0.8 eV, as often high as low. MgO's was about 3 eV too low, and that of an oxide of Al and Ti 1.5 eV too high. So a change in the barrier for electrons between insulators was no better than predicting none.", "caveats": ["By our own rule, a cell is partly crystallised if its cations' strongest Bragg peak is over half a perfect crystal's. Glassy ones have 0.15 to 0.4 of it, and some lie between.", "The hybrid's gaps of these glasses can miss those of real films by about 2 eV either way. Silica's is 9.9 eV against a measured 8.9 (Afanas'ev and Stesmans, 2000), and MgO's barriers on GaN are 2.3 eV for holes and 0.1 for electrons, against a measured 1.2 and 2.8 (Supardan and colleagues, 2019)."], "quench_ps": 13.8, "partly_crystallised": false, "strongest_bragg_peak_of_the_cations": 0.133, "barriers_ev": {"electrons": -0.792, "holes": 3.614}, "r2scan_gap_at_one_k_point_ev": 1.406, "largest_force_left_ev_angstrom": 0.059, "structure_from_learned_potential": {"lattice_angstrom": [[9.228, 5.328, 0.0], [-9.228, 5.328, 0.0], [0.0, 0.0, 45.678]], "sites_fractional": [["Si", 0.9976, 0.501, 0.5998], ["Si", 0.1613, 0.8295, 0.6006], ["Si", 0.9973, 0.9955, 0.6007], ["Si", 0.166, 0.3355, 0.6], ["Si", 0.3266, 0.6612, 0.5998], ["Si", 0.3362, 0.1703, 0.6023], ["Si", 0.4988, 0.4969, 0.6019], ["Si", 0.6684, 0.8357, 0.6005], ["Si", 0.5012, 0.9972, 0.6003], ["Si", 0.6684, 0.3309, 0.6009], ["Si", 0.8325, 0.6655, 0.5978], ["Si", 0.8368, 0.1665, 0.5987], ["C", 0.1641, 0.6659, 0.5856], ["C", 0.3324, 0.999, 0.5884], ["C", 0.1659, 0.1653, 0.5877], ["C", 0.3342, 0.4993, 0.5865], ["C", 0.4976, 0.8294, 0.587], ["C", 0.5028, 0.3331, 0.5868], ["C", 0.6644, 0.6666, 0.5871], ["C", 0.834, 0.999, 0.5857], ["C", 0.6666, 0.1645, 0.5866], ["C", 0.8309, 0.497, 0.5856], ["C", 0.9997, 0.8333, 0.5855], ["C", 0.9995, 0.3357, 0.5855], ["Si", 0.166, 0.6665, 0.5447], ["Si", 0.333, 0.0, 0.5459], ["Si", 0.1666, 0.1663, 0.5458], ["Si", 0.3337, 0.4999, 0.5452], ["Si", 0.4995, 0.8325, 0.5452], ["Si", 0.5006, 0.3334, 0.5455], ["Si", 0.6655, 0.6665, 0.5453], ["Si", 0.8337, 0.9997, 0.5447], ["Si", 0.6664, 0.1665, 0.545], ["Si", 0.8325, 0.4988, 0.5446], ["Si", 0.0003, 0.8338, 0.5446], ["Si", 0.0, 0.3342, 0.5447], ["C", 0.1667, 0.5, 0.5312], ["C", 0.3333, 0.8333, 0.5312], ["C", 0.1667, 1.0, 0.5312], ["C", 0.3333, 0.3333, 0.5312], ["C", 0.5, 0.6667, 0.5312], ["C", 0.5, 0.1667, 0.5312], ["C", 0.6667, 0.5, 0.5312], ["C", 0.8333, 0.8333, 0.5312], ["C", 0.6667, 1.0, 0.5312], ["C", 0.8333, 0.3333, 0.5312], ["C", 0.0, 0.6667, 0.5312], ["C", 0.0, 0.1667, 0.5312], ["Si", 0.1667, 0.5, 0.4897], ["Si", 0.3333, 0.8333, 0.4897], ["Si", 0.1667, 1.0, 0.4897], ["Si", 0.3333, 0.3333, 0.4897], ["Si", 0.5, 0.6667, 0.4897], ["Si", 0.5, 0.1667, 0.4897], ["Si", 0.6667, 0.5, 0.4897], ["Si", 0.8333, 0.8333, 0.4897], ["Si", 0.6667, 1.0, 0.4897], ["Si", 0.8333, 0.3333, 0.4897], ["Si", 0.0, 0.6667, 0.4897], ["Si", 0.0, 0.1667, 0.4897], ["C", 0.1667, 0.6667, 0.4759], ["C", 0.3333, 0.0, 0.4759], ["C", 0.1667, 0.1667, 0.4759], ["C", 0.3333, 0.5, 0.4759], ["C", 0.5, 0.8333, 0.4759], ["C", 0.5, 0.3333, 0.4759], ["C", 0.6667, 0.6667, 0.4759], ["C", 0.8333, 0.0, 0.4759], ["C", 0.6667, 0.1667, 0.4759], ["C", 0.8333, 0.5, 0.4759], ["C", 0.0, 0.8333, 0.4759], ["C", 0.0, 0.3333, 0.4759], ["Si", 0.1667, 0.6667, 0.4346], ["Si", 0.3333, 0.0, 0.4346], ["Si", 0.1667, 0.1667, 0.4346], ["Si", 0.3333, 0.5, 0.4346], ["Si", 0.5, 0.8333, 0.4346], ["Si", 0.5, 0.3333, 0.4346], ["Si", 0.6667, 0.6667, 0.4346], ["Si", 0.8333, 0.0, 0.4346], ["Si", 0.6667, 0.1667, 0.4346], ["Si", 0.8333, 0.5, 0.4346], ["Si", 0.0, 0.8333, 0.4346], ["Si", 0.0, 0.3333, 0.4346], ["C", 1.0, 0.5, 0.4209], ["C", 0.1667, 0.8333, 0.4209], ["C", 0.0, 0.0, 0.4209], ["C", 0.1667, 0.3333, 0.4209], ["C", 0.3333, 0.6667, 0.4209], ["C", 0.3333, 0.1667, 0.4209], ["C", 0.5, 0.5, 0.4209], ["C", 0.6667, 0.8333, 0.4209], ["C", 0.5, 1.0, 0.4209], ["C", 0.6667, 0.3333, 0.4209], ["C", 0.8333, 0.6667, 0.4209], ["C", 0.8333, 0.1667, 0.4209], ["Si", 1.0, 0.5, 0.3795], ["Si", 0.1667, 0.8333, 0.3795], ["Si", 0.0, 0.0, 0.3795], ["Si", 0.1667, 0.3333, 0.3795], ["Si", 0.3333, 0.6667, 0.3795], ["Si", 0.3333, 0.1667, 0.3795], ["Si", 0.5, 0.5, 0.3795], ["Si", 0.6667, 0.8333, 0.3795], ["Si", 0.5, 1.0, 0.3795], ["Si", 0.6667, 0.3333, 0.3795], ["Si", 0.8333, 0.6667, 0.3795], ["Si", 0.8333, 0.1667, 0.3795], ["C", 0.1667, 0.6667, 0.3656], ["C", 0.3333, 0.0, 0.3656], ["C", 0.1667, 0.1667, 0.3656], ["C", 0.3333, 0.5, 0.3656], ["C", 0.5, 0.8333, 0.3656], ["C", 0.5, 0.3333, 0.3656], ["C", 0.6667, 0.6667, 0.3656], ["C", 0.8333, 0.0, 0.3656], ["C", 0.6667, 0.1667, 0.3656], ["C", 0.8333, 0.5, 0.3656], ["C", 0.0, 0.8333, 0.3656], ["C", 0.0, 0.3333, 0.3656], ["H", 0.1667, 0.6667, 0.3422], ["H", 0.3333, 0.0, 0.3422], ["H", 0.1667, 0.1667, 0.3422], ["H", 0.3333, 0.5, 0.3422], ["H", 0.5, 0.8333, 0.3422], ["H", 0.5, 0.3333, 0.3422], ["H", 0.6667, 0.6667, 0.3422], ["H", 0.8333, 0.0, 0.3422], ["H", 0.6667, 0.1667, 0.3422], ["H", 0.8333, 0.5, 0.3422], ["H", 0.0, 0.8333, 0.3422], ["H", 0.0, 0.3333, 0.3422], ["Si", 0.9978, 0.501, 0.9997], ["Si", 0.1742, 0.8396, 0.9976], ["Si", 0.0039, 0.0048, 0.9982], ["Si", 0.162, 0.3329, 0.0013], ["Si", 0.3358, 0.6712, 0.0011], ["Si", 0.3297, 0.1724, 0.0011], ["Si", 0.4995, 0.4993, 0.0], ["Si", 0.6664, 0.8321, 0.9985], ["Si", 0.5055, 0.0039, 0.0009], ["Si", 0.66, 0.3326, 0.9988], ["Si", 0.8358, 0.6655, 0.9975], ["Si", 0.833, 0.1697, 0.0011], ["C", 0.1662, 0.6689, 0.0128], ["C", 0.3366, 0.0053, 0.013], ["C", 0.1646, 0.1689, 0.0154], ["C", 0.3331, 0.5016, 0.0132], ["C", 0.5027, 0.8359, 0.0146], ["C", 0.4987, 0.3356, 0.0145], ["C", 0.6684, 0.6666, 0.0126], ["C", 0.8329, 0.0001, 0.0124], ["C", 0.6671, 0.1704, 0.0141], ["C", 0.8308, 0.4986, 0.0129], ["C", 0.0029, 0.8349, 0.0115], ["C", 0.9985, 0.3365, 0.0146], ["Si", 0.1662, 0.6673, 0.0546], ["Si", 0.3334, 0.0006, 0.0547], ["Si", 0.1661, 0.1667, 0.0556], ["Si", 0.3335, 0.5002, 0.055], ["Si", 0.5009, 0.8339, 0.0553], ["Si", 0.5001, 0.334, 0.0553], ["Si", 0.6673, 0.6667, 0.0544], ["Si", 0.8332, 0.9995, 0.0544], ["Si", 0.6666, 0.1676, 0.0552], ["Si", 0.8326, 0.4997, 0.0545], ["Si", 0.0008, 0.8336, 0.0538], ["Si", 0.9996, 0.3339, 0.0555], ["C", 0.1667, 0.5, 0.0688], ["C", 0.3333, 0.8333, 0.0688], ["C", 0.1667, 1.0, 0.0688], ["C", 0.3333, 0.3333, 0.0688], ["C", 0.5, 0.6667, 0.0688], ["C", 0.5, 0.1667, 0.0688], ["C", 0.6667, 0.5, 0.0688], ["C", 0.8333, 0.8333, 0.0688], ["C", 0.6667, 1.0, 0.0688], ["C", 0.8333, 0.3333, 0.0688], ["C", 0.0, 0.6667, 0.0688], ["C", 0.0, 0.1667, 0.0688], ["Si", 0.1667, 0.5, 0.1102], ["Si", 0.3333, 0.8333, 0.1102], ["Si", 0.1667, 1.0, 0.1102], ["Si", 0.3333, 0.3333, 0.1102], ["Si", 0.5, 0.6667, 0.1102], ["Si", 0.5, 0.1667, 0.1102], ["Si", 0.6667, 0.5, 0.1102], ["Si", 0.8333, 0.8333, 0.1102], ["Si", 0.6667, 1.0, 0.1102], ["Si", 0.8333, 0.3333, 0.1102], ["Si", 0.0, 0.6667, 0.1102], ["Si", 0.0, 0.1667, 0.1102], ["C", 0.1667, 0.6667, 0.124], ["C", 0.3333, 0.0, 0.124], ["C", 0.1667, 0.1667, 0.124], ["C", 0.3333, 0.5, 0.124], ["C", 0.5, 0.8333, 0.124], ["C", 0.5, 0.3333, 0.124], ["C", 0.6667, 0.6667, 0.124], ["C", 0.8333, 0.0, 0.124], ["C", 0.6667, 0.1667, 0.124], ["C", 0.8333, 0.5, 0.124], ["C", 0.0, 0.8333, 0.124], ["C", 0.0, 0.3333, 0.124], ["Si", 0.1667, 0.6667, 0.1654], ["Si", 0.3333, 0.0, 0.1654], ["Si", 0.1667, 0.1667, 0.1654], ["Si", 0.3333, 0.5, 0.1654], ["Si", 0.5, 0.8333, 0.1654], ["Si", 0.5, 0.3333, 0.1654], ["Si", 0.6667, 0.6667, 0.1654], ["Si", 0.8333, 0.0, 0.1654], ["Si", 0.6667, 0.1667, 0.1654], ["Si", 0.8333, 0.5, 0.1654], ["Si", 0.0, 0.8333, 0.1654], ["Si", 0.0, 0.3333, 0.1654], ["C", 1.0, 0.5, 0.179], ["C", 0.1667, 0.8333, 0.179], ["C", 0.0, 0.0, 0.179], ["C", 0.1667, 0.3333, 0.179], ["C", 0.3333, 0.6667, 0.179], ["C", 0.3333, 0.1667, 0.179], ["C", 0.5, 0.5, 0.179], ["C", 0.6667, 0.8333, 0.179], ["C", 0.5, 1.0, 0.179], ["C", 0.6667, 0.3333, 0.179], ["C", 0.8333, 0.6667, 0.179], ["C", 0.8333, 0.1667, 0.179], ["Si", 1.0, 0.5, 0.2205], ["Si", 0.1667, 0.8333, 0.2205], ["Si", 0.0, 0.0, 0.2205], ["Si", 0.1667, 0.3333, 0.2205], ["Si", 0.3333, 0.6667, 0.2205], ["Si", 0.3333, 0.1667, 0.2205], ["Si", 0.5, 0.5, 0.2205], ["Si", 0.6667, 0.8333, 0.2205], ["Si", 0.5, 1.0, 0.2205], ["Si", 0.6667, 0.3333, 0.2205], ["Si", 0.8333, 0.6667, 0.2205], ["Si", 0.8333, 0.1667, 0.2205], ["C", 0.1667, 0.6667, 0.2343], ["C", 0.3333, 0.0, 0.2343], ["C", 0.1667, 0.1667, 0.2343], ["C", 0.3333, 0.5, 0.2343], ["C", 0.5, 0.8333, 0.2343], ["C", 0.5, 0.3333, 0.2343], ["C", 0.6667, 0.6667, 0.2343], ["C", 0.8333, 0.0, 0.2343], ["C", 0.6667, 0.1667, 0.2343], ["C", 0.8333, 0.5, 0.2343], ["C", 0.0, 0.8333, 0.2343], ["C", 0.0, 0.3333, 0.2343], ["H", 0.1667, 0.6667, 0.2577], ["H", 0.3333, 0.0, 0.2577], ["H", 0.1667, 0.1667, 0.2577], ["H", 0.3333, 0.5, 0.2577], ["H", 0.5, 0.8333, 0.2577], ["H", 0.5, 0.3333, 0.2577], ["H", 0.6667, 0.6667, 0.2577], ["H", 0.8333, 0.0, 0.2577], ["H", 0.6667, 0.1667, 0.2577], ["H", 0.8333, 0.5, 0.2577], ["H", 0.0, 0.8333, 0.2577], ["H", 0.0, 0.3333, 0.2577], ["Ga", 0.7939, 0.3108, 0.7269], ["O", 0.4894, 0.7768, 0.6815], ["O", 0.7075, 0.8683, 0.8573], ["O", 0.676, 0.8577, 0.6364], ["O", 0.6032, 0.8642, 0.7356], ["O", 0.223, 0.0871, 0.7731], ["Be", 0.0102, 0.2652, 0.6495], ["Be", 0.4509, 0.964, 0.8058], ["O", 0.105, 0.1197, 0.7256], ["Be", 0.5944, 0.8935, 0.7025], ["O", 0.568, 0.5585, 0.7197], ["O", 0.0508, 0.7396, 0.9125], ["O", 0.931, 0.8837, 0.8194], ["O", 0.9687, 0.1761, 0.8258], ["Ga", 0.4991, 0.6572, 0.9464], ["Ga", 0.1154, 0.2894, 0.8968], ["O", 0.9928, 0.5179, 0.6364], ["O", 0.3232, 0.3507, 0.7403], ["O", 0.2752, 0.8567, 0.7408], ["O", 0.5656, 0.3208, 0.7789], ["Ga", 0.6667, 0.9961, 0.7664], ["O", 0.8806, 0.3132, 0.781], ["Ga", 0.284, 0.849, 0.8447], ["Be", 0.2909, 0.4266, 0.7669], ["Ga", 0.9262, 0.4736, 0.8023], ["O", 0.062, 0.5814, 0.7667], ["Be", 0.158, 0.1802, 0.9527], ["O", 0.662, 0.1478, 0.7478], ["O", 0.3995, 0.2487, 0.8356], ["O", 0.8569, 0.1695, 0.6344], ["O", 0.3497, 0.3876, 0.7958], ["O", 0.9757, 0.9681, 0.6367], ["O", 0.948, 0.899, 0.8764], ["Ga", 0.7583, 0.7386, 0.8774], ["O", 0.5795, 0.9183, 0.8032], ["O", 0.4406, 0.0531, 0.7808], ["Be", 0.2578, 0.1815, 0.7431], ["O", 0.8557, 0.8696, 0.6881], ["O", 0.4971, 0.5994, 0.8439], ["Ga", 0.5422, 0.6748, 0.7459], ["Be", 0.3758, 0.7606, 0.898], ["O", 0.8411, 0.6519, 0.9623], ["Be", 0.8381, 0.5102, 0.6488], ["O", 0.6545, 0.816, 0.9626], ["O", 0.9879, 0.1909, 0.6789], ["O", 0.6982, 0.1533, 0.9161], ["Be", 0.9631, 0.7876, 0.8424], ["O", 0.9237, 0.4149, 0.8412], ["Be", 0.0289, 0.4165, 0.7575], ["O", 0.8101, 0.4556, 0.9068], ["Ga", 0.3192, 0.6103, 0.6747], ["Be", 0.5699, 0.8898, 0.655], ["O", 0.8298, 0.1868, 0.9651], ["Ga", 0.8479, 0.0073, 0.6627], ["O", 0.1545, 0.3454, 0.635], ["Be", 0.4277, 0.3363, 0.6539], ["O", 0.4019, 0.1517, 0.7349], ["Ga", 0.6782, 0.4844, 0.7005], ["O", 0.4277, 0.0456, 0.6865], ["Be", 0.4948, 0.1866, 0.8478], ["O", 0.294, 0.6548, 0.6354], ["Ga", 0.6297, 0.2791, 0.9083], ["O", 0.1898, 0.2058, 0.9184], ["Be", 0.2079, 0.8632, 0.9243], ["Ga", 0.6787, 0.5089, 0.7711], ["O", 0.8228, 0.6365, 0.853], ["O", 0.6692, 0.6794, 0.7756], ["O", 0.3227, 0.2015, 0.9658], ["O", 0.3861, 0.7704, 0.863], ["Be", 0.4587, 0.1884, 0.703], ["O", 0.4448, 0.0296, 0.8378], ["Ga", 0.2641, 0.719, 0.7678], ["Be", 0.5364, 0.1785, 0.7591], ["O", 0.9233, 0.1846, 0.8758], ["O", 0.488, 0.482, 0.6373], ["O", 0.9917, 0.4855, 0.9629], ["Ga", 0.9969, 0.9248, 0.7174], ["Ga", 0.9569, 0.7957, 0.6617], ["O", 0.6917, 0.3341, 0.6378], ["Be", 0.1465, 0.6676, 0.6486], ["O", 0.9985, 0.3323, 0.9187], ["O", 0.1337, 0.3179, 0.9656], ["Ga", 0.3647, 0.4051, 0.8345], ["O", 0.6839, 0.0225, 0.6803], ["Be", 0.4779, 0.3186, 0.9513], ["O", 0.2154, 0.8483, 0.9625], ["Be", 0.367, 0.8468, 0.9522], ["Ga", 0.3758, 0.2204, 0.7948], ["Ga", 0.8644, 0.8415, 0.7817], ["O", 0.837, 0.6537, 0.6332], ["O", 0.4603, 0.2687, 0.9173], ["O", 0.983, 0.356, 0.7254], ["Ga", 0.535, 0.7939, 0.8365], ["O", 0.3977, 0.6376, 0.9118], ["Ga", 0.2674, 0.869, 0.6983], ["Be", 0.3146, 0.0098, 0.7572], ["O", 0.4914, 0.4906, 0.963], ["Be", 0.0842, 0.8678, 0.8881], ["O", 0.7919, 0.4928, 0.739], ["O", 0.268, 0.3953, 0.8701], ["O", 0.6346, 0.2901, 0.866], ["Be", 0.9973, 0.3355, 0.9529], ["O", 0.3006, 0.7951, 0.8057], ["O", 0.2252, 0.9919, 0.9027], ["O", 0.951, 0.7984, 0.7507], ["Be", 0.4053, 0.422, 0.7106], ["O", 0.1002, 0.8769, 0.692], ["O", 0.3547, 0.1912, 0.6374], ["Ga", 0.6083, 0.1479, 0.6648], ["O", 0.8582, 0.5932, 0.7916], ["O", 0.3574, 0.61, 0.7606], ["O", 0.5235, 0.9951, 0.6363], ["Be", 0.9342, 0.271, 0.8469], ["Be", 0.9387, 0.6361, 0.7571], ["O", 0.8517, 0.0134, 0.7719], ["O", 0.2791, 0.4463, 0.6943], ["O", 0.3565, 0.6934, 0.9653], ["Be", 0.6747, 0.1092, 0.9493], ["Ga", 0.8085, 0.4686, 0.8661], ["O", 0.1954, 0.6838, 0.6826], ["Ga", 0.9292, 0.5916, 0.9361], ["O", 0.1237, 0.3563, 0.7706], ["O", 0.624, 0.318, 0.9634], ["O", 0.4648, 0.3365, 0.6885], ["Ga", 0.1055, 0.2844, 0.7097], ["O", 0.1369, 0.8044, 0.6364], ["O", 0.109, 0.813, 0.8547], ["O", 0.845, 0.5771, 0.6803], ["O", 0.6656, 0.2862, 0.6973], ["Be", 0.8552, 0.2164, 0.9047], ["Ga", 0.9726, 0.1981, 0.7861], ["O", 0.6243, 0.6096, 0.9017], ["O", 0.3482, 0.8482, 0.919], ["Ga", 0.4492, 0.5515, 0.8842], ["Be", 0.2951, 0.1473, 0.9116], ["O", 0.0314, 0.0325, 0.9638], ["Ga", 0.9011, 0.0028, 0.848], ["O", 0.5215, 0.0, 0.9645]]}, "structure_after_r2scan": {"lattice_angstrom": [[9.228, 5.328, 0.0], [-9.228, 5.328, 0.0], [0.0, 0.0, 45.678]], "sites_fractional": [["Si", 0.9981, 0.5, 0.5996], ["Si", 0.1634, 0.8296, 0.6001], ["Si", 0.9986, 0.996, 0.6], ["Si", 0.1664, 0.3344, 0.6005], ["Si", 0.3275, 0.6602, 0.5996], ["Si", 0.3367, 0.1693, 0.602], ["Si", 0.4986, 0.4957, 0.6019], ["Si", 0.6687, 0.8344, 0.6004], ["Si", 0.5016, 0.9957, 0.5997], ["Si", 0.6685, 0.3299, 0.6005], ["Si", 0.833, 0.6649, 0.5987], ["Si", 0.8378, 0.1657, 0.599], ["C", 0.1651, 0.6653, 0.5856], ["C", 0.3335, 0.9987, 0.5882], ["C", 0.1667, 0.1653, 0.5877], ["C", 0.3342, 0.498, 0.5866], ["C", 0.498, 0.8281, 0.5868], ["C", 0.5028, 0.3325, 0.5867], ["C", 0.6652, 0.6654, 0.5875], ["C", 0.8343, 0.9984, 0.5857], ["C", 0.6677, 0.1636, 0.5866], ["C", 0.8315, 0.4973, 0.5858], ["C", 0.0, 0.8322, 0.5857], ["C", 0.0002, 0.3347, 0.5859], ["Si", 0.1662, 0.6663, 0.5446], ["Si", 0.3332, 0.9999, 0.5456], ["Si", 0.1667, 0.1664, 0.5456], ["Si", 0.3336, 0.4995, 0.5452], ["Si", 0.4995, 0.8319, 0.5451], ["Si", 0.5007, 0.3334, 0.5454], ["Si", 0.6658, 0.6661, 0.5454], ["Si", 0.8336, 0.9996, 0.5447], ["Si", 0.6668, 0.1664, 0.545], ["Si", 0.8326, 0.4991, 0.5446], ["Si", 0.0002, 0.8334, 0.5446], ["Si", 0.0001, 0.3339, 0.5448], ["C", 0.1667, 0.5, 0.5312], ["C", 0.3333, 0.8333, 0.5312], ["C", 0.1667, 1.0, 0.5312], ["C", 0.3333, 0.3333, 0.5312], ["C", 0.5, 0.6667, 0.5312], ["C", 0.5, 0.1667, 0.5312], ["C", 0.6667, 0.5, 0.5312], ["C", 0.8333, 0.8333, 0.5312], ["C", 0.6667, 1.0, 0.5312], ["C", 0.8333, 0.3333, 0.5312], ["C", 0.0, 0.6667, 0.5312], ["C", 0.0, 0.1667, 0.5312], ["Si", 0.1667, 0.5, 0.4897], ["Si", 0.3333, 0.8333, 0.4897], ["Si", 0.1667, 1.0, 0.4897], ["Si", 0.3333, 0.3333, 0.4897], ["Si", 0.5, 0.6667, 0.4897], ["Si", 0.5, 0.1667, 0.4897], ["Si", 0.6667, 0.5, 0.4897], ["Si", 0.8333, 0.8333, 0.4897], ["Si", 0.6667, 1.0, 0.4897], ["Si", 0.8333, 0.3333, 0.4897], ["Si", 0.0, 0.6667, 0.4897], ["Si", 0.0, 0.1667, 0.4897], ["C", 0.1667, 0.6667, 0.4759], ["C", 0.3333, 0.0, 0.4759], ["C", 0.1667, 0.1667, 0.4759], ["C", 0.3333, 0.5, 0.4759], ["C", 0.5, 0.8333, 0.4759], ["C", 0.5, 0.3333, 0.4759], ["C", 0.6667, 0.6667, 0.4759], ["C", 0.8333, 0.0, 0.4759], ["C", 0.6667, 0.1667, 0.4759], ["C", 0.8333, 0.5, 0.4759], ["C", 0.0, 0.8333, 0.4759], ["C", 0.0, 0.3333, 0.4759], ["Si", 0.1667, 0.6667, 0.4346], ["Si", 0.3333, 0.0, 0.4346], ["Si", 0.1667, 0.1667, 0.4346], ["Si", 0.3333, 0.5, 0.4346], ["Si", 0.5, 0.8333, 0.4346], ["Si", 0.5, 0.3333, 0.4346], ["Si", 0.6667, 0.6667, 0.4346], ["Si", 0.8333, 0.0, 0.4346], ["Si", 0.6667, 0.1667, 0.4346], ["Si", 0.8333, 0.5, 0.4346], ["Si", 0.0, 0.8333, 0.4346], ["Si", 0.0, 0.3333, 0.4346], ["C", 1.0, 0.5, 0.4209], ["C", 0.1667, 0.8333, 0.4209], ["C", 0.0, 0.0, 0.4209], ["C", 0.1667, 0.3333, 0.4209], ["C", 0.3333, 0.6667, 0.4209], ["C", 0.3333, 0.1667, 0.4209], ["C", 0.5, 0.5, 0.4209], ["C", 0.6667, 0.8333, 0.4209], ["C", 0.5, 1.0, 0.4209], ["C", 0.6667, 0.3333, 0.4209], ["C", 0.8333, 0.6667, 0.4209], ["C", 0.8333, 0.1667, 0.4209], ["Si", 1.0, 0.5, 0.3795], ["Si", 0.1667, 0.8333, 0.3795], ["Si", 0.0, 0.0, 0.3795], ["Si", 0.1667, 0.3333, 0.3795], ["Si", 0.3333, 0.6667, 0.3795], ["Si", 0.3333, 0.1667, 0.3795], ["Si", 0.5, 0.5, 0.3795], ["Si", 0.6667, 0.8333, 0.3795], ["Si", 0.5, 1.0, 0.3795], ["Si", 0.6667, 0.3333, 0.3795], ["Si", 0.8333, 0.6667, 0.3795], ["Si", 0.8333, 0.1667, 0.3795], ["C", 0.1667, 0.6667, 0.3656], ["C", 0.3333, 0.0, 0.3656], ["C", 0.1667, 0.1667, 0.3656], ["C", 0.3333, 0.5, 0.3656], ["C", 0.5, 0.8333, 0.3656], ["C", 0.5, 0.3333, 0.3656], ["C", 0.6667, 0.6667, 0.3656], ["C", 0.8333, 0.0, 0.3656], ["C", 0.6667, 0.1667, 0.3656], ["C", 0.8333, 0.5, 0.3656], ["C", 0.0, 0.8333, 0.3656], ["C", 0.0, 0.3333, 0.3656], ["H", 0.1667, 0.6667, 0.3422], ["H", 0.3333, 0.0, 0.3422], ["H", 0.1667, 0.1667, 0.3422], ["H", 0.3333, 0.5, 0.3422], ["H", 0.5, 0.8333, 0.3422], ["H", 0.5, 0.3333, 0.3422], ["H", 0.6667, 0.6667, 0.3422], ["H", 0.8333, 0.0, 0.3422], ["H", 0.6667, 0.1667, 0.3422], ["H", 0.8333, 0.5, 0.3422], ["H", 0.0, 0.8333, 0.3422], ["H", 0.0, 0.3333, 0.3422], ["Si", 0.9974, 0.5001, 0.9996], ["Si", 0.1733, 0.8386, 0.9975], ["Si", 0.0035, 0.0036, 0.9984], ["Si", 0.1616, 0.3321, 0.0012], ["Si", 0.3345, 0.67, 0.0012], ["Si", 0.3296, 0.1714, 0.0011], ["Si", 0.4992, 0.4992, 0.0001], ["Si", 0.6672, 0.8328, 0.9992], ["Si", 0.5044, 0.0026, 0.0008], ["Si", 0.6598, 0.3319, 0.9987], ["Si", 0.836, 0.665, 0.9975], ["Si", 0.8322, 0.1684, 0.0011], ["C", 0.1655, 0.6681, 0.0127], ["C", 0.3359, 0.0043, 0.0128], ["C", 0.1647, 0.1683, 0.0152], ["C", 0.3323, 0.5008, 0.0131], ["C", 0.5017, 0.835, 0.0146], ["C", 0.4986, 0.3351, 0.0143], ["C", 0.6685, 0.6663, 0.0125], ["C", 0.8334, 0.0003, 0.0126], ["C", 0.6664, 0.1694, 0.0139], ["C", 0.8305, 0.4978, 0.0127], ["C", 0.0025, 0.8342, 0.0114], ["C", 0.9981, 0.3356, 0.0144], ["Si", 0.1659, 0.667, 0.0547], ["Si", 0.3334, 0.0006, 0.0547], ["Si", 0.1661, 0.1667, 0.0556], ["Si", 0.3332, 0.4999, 0.055], ["Si", 0.5007, 0.8338, 0.0554], ["Si", 0.5001, 0.334, 0.0553], ["Si", 0.6674, 0.6665, 0.0544], ["Si", 0.8332, 0.9996, 0.0545], ["Si", 0.6664, 0.1673, 0.0552], ["Si", 0.8325, 0.4993, 0.0545], ["Si", 0.0007, 0.8334, 0.0539], ["Si", 0.9994, 0.3338, 0.0554], ["C", 0.1667, 0.5, 0.0688], ["C", 0.3333, 0.8333, 0.0688], ["C", 0.1667, 1.0, 0.0688], ["C", 0.3333, 0.3333, 0.0688], ["C", 0.5, 0.6667, 0.0688], ["C", 0.5, 0.1667, 0.0688], ["C", 0.6667, 0.5, 0.0688], ["C", 0.8333, 0.8333, 0.0688], ["C", 0.6667, 1.0, 0.0688], ["C", 0.8333, 0.3333, 0.0688], ["C", 0.0, 0.6667, 0.0688], ["C", 0.0, 0.1667, 0.0688], ["Si", 0.1667, 0.5, 0.1102], ["Si", 0.3333, 0.8333, 0.1102], ["Si", 0.1667, 1.0, 0.1102], ["Si", 0.3333, 0.3333, 0.1102], ["Si", 0.5, 0.6667, 0.1102], ["Si", 0.5, 0.1667, 0.1102], ["Si", 0.6667, 0.5, 0.1102], ["Si", 0.8333, 0.8333, 0.1102], ["Si", 0.6667, 1.0, 0.1102], ["Si", 0.8333, 0.3333, 0.1102], ["Si", 0.0, 0.6667, 0.1102], ["Si", 0.0, 0.1667, 0.1102], ["C", 0.1667, 0.6667, 0.124], ["C", 0.3333, 0.0, 0.124], ["C", 0.1667, 0.1667, 0.124], ["C", 0.3333, 0.5, 0.124], ["C", 0.5, 0.8333, 0.124], ["C", 0.5, 0.3333, 0.124], ["C", 0.6667, 0.6667, 0.124], ["C", 0.8333, 0.0, 0.124], ["C", 0.6667, 0.1667, 0.124], ["C", 0.8333, 0.5, 0.124], ["C", 0.0, 0.8333, 0.124], ["C", 0.0, 0.3333, 0.124], ["Si", 0.1667, 0.6667, 0.1654], ["Si", 0.3333, 0.0, 0.1654], ["Si", 0.1667, 0.1667, 0.1654], ["Si", 0.3333, 0.5, 0.1654], ["Si", 0.5, 0.8333, 0.1654], ["Si", 0.5, 0.3333, 0.1654], ["Si", 0.6667, 0.6667, 0.1654], ["Si", 0.8333, 0.0, 0.1654], ["Si", 0.6667, 0.1667, 0.1654], ["Si", 0.8333, 0.5, 0.1654], ["Si", 0.0, 0.8333, 0.1654], ["Si", 0.0, 0.3333, 0.1654], ["C", 1.0, 0.5, 0.179], ["C", 0.1667, 0.8333, 0.179], ["C", 0.0, 0.0, 0.179], ["C", 0.1667, 0.3333, 0.179], ["C", 0.3333, 0.6667, 0.179], ["C", 0.3333, 0.1667, 0.179], ["C", 0.5, 0.5, 0.179], ["C", 0.6667, 0.8333, 0.179], ["C", 0.5, 1.0, 0.179], ["C", 0.6667, 0.3333, 0.179], ["C", 0.8333, 0.6667, 0.179], ["C", 0.8333, 0.1667, 0.179], ["Si", 1.0, 0.5, 0.2205], ["Si", 0.1667, 0.8333, 0.2205], ["Si", 0.0, 0.0, 0.2205], ["Si", 0.1667, 0.3333, 0.2205], ["Si", 0.3333, 0.6667, 0.2205], ["Si", 0.3333, 0.1667, 0.2205], ["Si", 0.5, 0.5, 0.2205], ["Si", 0.6667, 0.8333, 0.2205], ["Si", 0.5, 1.0, 0.2205], ["Si", 0.6667, 0.3333, 0.2205], ["Si", 0.8333, 0.6667, 0.2205], ["Si", 0.8333, 0.1667, 0.2205], ["C", 0.1667, 0.6667, 0.2343], ["C", 0.3333, 0.0, 0.2343], ["C", 0.1667, 0.1667, 0.2343], ["C", 0.3333, 0.5, 0.2343], ["C", 0.5, 0.8333, 0.2343], ["C", 0.5, 0.3333, 0.2343], ["C", 0.6667, 0.6667, 0.2343], ["C", 0.8333, 0.0, 0.2343], ["C", 0.6667, 0.1667, 0.2343], ["C", 0.8333, 0.5, 0.2343], ["C", 0.0, 0.8333, 0.2343], ["C", 0.0, 0.3333, 0.2343], ["H", 0.1667, 0.6667, 0.2577], ["H", 0.3333, 0.0, 0.2577], ["H", 0.1667, 0.1667, 0.2577], ["H", 0.3333, 0.5, 0.2577], ["H", 0.5, 0.8333, 0.2577], ["H", 0.5, 0.3333, 0.2577], ["H", 0.6667, 0.6667, 0.2577], ["H", 0.8333, 0.0, 0.2577], ["H", 0.6667, 0.1667, 0.2577], ["H", 0.8333, 0.5, 0.2577], ["H", 0.0, 0.8333, 0.2577], ["H", 0.0, 0.3333, 0.2577], ["Ga", 0.7971, 0.3291, 0.7217], ["O", 0.4843, 0.7714, 0.6813], ["O", 0.7139, 0.8603, 0.8569], ["O", 0.6763, 0.8546, 0.6365], ["O", 0.5965, 0.8637, 0.7356], ["O", 0.2507, 0.0789, 0.7732], ["Be", 0.0127, 0.2607, 0.6507], ["Be", 0.4582, 0.9561, 0.8044], ["O", 0.1269, 0.1215, 0.7252], ["Be", 0.5899, 0.8889, 0.7022], ["O", 0.5639, 0.5702, 0.7155], ["O", 0.0477, 0.7372, 0.9114], ["O", 0.9307, 0.8762, 0.8175], ["O", 0.9766, 0.1715, 0.8244], ["Ga", 0.5004, 0.6619, 0.9482], ["Ga", 0.113, 0.2821, 0.8972], ["O", 0.9943, 0.5169, 0.6362], ["O", 0.3588, 0.3546, 0.7438], ["O", 0.2766, 0.8506, 0.739], ["O", 0.5647, 0.3117, 0.7816], ["Ga", 0.6535, 0.0022, 0.7655], ["O", 0.9073, 0.3202, 0.7819], ["Ga", 0.2897, 0.8561, 0.8432], ["Be", 0.2888, 0.4195, 0.7652], ["Ga", 0.9352, 0.4752, 0.8024], ["O", 0.0646, 0.5798, 0.7659], ["Be", 0.157, 0.1768, 0.9531], ["O", 0.6918, 0.176, 0.7471], ["O", 0.4053, 0.2615, 0.8359], ["O", 0.8601, 0.1676, 0.635], ["O", 0.3039, 0.3659, 0.7978], ["O", 0.9803, 0.9725, 0.6363], ["O", 0.953, 0.9013, 0.877], ["Ga", 0.7698, 0.7337, 0.8759], ["O", 0.5859, 0.9117, 0.8047], ["O", 0.4781, 0.0293, 0.7745], ["Be", 0.2822, 0.1811, 0.7426], ["O", 0.8643, 0.8717, 0.6877], ["O", 0.4898, 0.596, 0.8435], ["Ga", 0.5408, 0.6737, 0.745], ["Be", 0.3921, 0.7707, 0.8973], ["O", 0.8424, 0.6517, 0.9621], ["Be", 0.8392, 0.5059, 0.649], ["O", 0.6574, 0.8206, 0.9632], ["O", 0.9873, 0.1866, 0.6804], ["O", 0.6958, 0.1475, 0.9158], ["Be", 0.9673, 0.7748, 0.8375], ["O", 0.9263, 0.4093, 0.841], ["Be", 0.026, 0.4134, 0.7549], ["O", 0.8147, 0.4509, 0.9066], ["Ga", 0.3164, 0.6001, 0.6746], ["Be", 0.5678, 0.8839, 0.6547], ["O", 0.8282, 0.1844, 0.965], ["Ga", 0.8458, 0.0048, 0.6628], ["O", 0.1561, 0.3422, 0.6357], ["Be", 0.4244, 0.3328, 0.6536], ["O", 0.4213, 0.1516, 0.7344], ["Ga", 0.6656, 0.4889, 0.6972], ["O", 0.4242, 0.0384, 0.6853], ["Be", 0.4985, 0.1926, 0.8465], ["O", 0.2943, 0.6512, 0.6353], ["Ga", 0.6314, 0.2784, 0.9087], ["O", 0.1884, 0.1989, 0.9185], ["Be", 0.2056, 0.8578, 0.9236], ["Ga", 0.6789, 0.4997, 0.7714], ["O", 0.8327, 0.632, 0.8506], ["O", 0.6663, 0.6695, 0.774], ["O", 0.3228, 0.2006, 0.9657], ["O", 0.3976, 0.7866, 0.8626], ["Be", 0.4701, 0.1857, 0.702], ["O", 0.4425, 0.0388, 0.8331], ["Ga", 0.2654, 0.7156, 0.7667], ["Be", 0.5543, 0.1839, 0.7586], ["O", 0.9232, 0.1813, 0.8746], ["O", 0.4874, 0.4801, 0.6375], ["O", 0.9917, 0.4835, 0.9626], ["Ga", 0.0063, 0.9265, 0.7168], ["Ga", 0.9756, 0.8133, 0.6587], ["O", 0.6923, 0.3319, 0.6371], ["Be", 0.147, 0.6629, 0.648], ["O", 0.9937, 0.3221, 0.9187], ["O", 0.1325, 0.315, 0.9654], ["Ga", 0.3529, 0.4051, 0.8355], ["O", 0.6806, 0.0155, 0.6799], ["Be", 0.4774, 0.3155, 0.9513], ["O", 0.213, 0.8457, 0.9621], ["Be", 0.3642, 0.8442, 0.9522], ["Ga", 0.3724, 0.2301, 0.7955], ["Ga", 0.8571, 0.8397, 0.7799], ["O", 0.842, 0.6561, 0.6345], ["O", 0.4601, 0.2655, 0.9173], ["O", 0.9828, 0.3751, 0.7219], ["Ga", 0.541, 0.7924, 0.8371], ["O", 0.438, 0.6628, 0.9103], ["Ga", 0.2688, 0.8614, 0.6967], ["Be", 0.3388, 0.0056, 0.7552], ["O", 0.4915, 0.4921, 0.9629], ["Be", 0.0845, 0.8676, 0.8869], ["O", 0.7852, 0.4945, 0.7386], ["O", 0.2704, 0.3984, 0.8723], ["O", 0.6356, 0.2862, 0.8658], ["Be", 0.9943, 0.3309, 0.953], ["O", 0.3031, 0.7951, 0.8043], ["O", 0.2287, 0.9887, 0.9015], ["O", 0.9526, 0.7984, 0.7503], ["Be", 0.4056, 0.4201, 0.7113], ["O", 0.1025, 0.8713, 0.6912], ["O", 0.3541, 0.1884, 0.6372], ["Ga", 0.6063, 0.1423, 0.6631], ["O", 0.8609, 0.5883, 0.791], ["O", 0.3552, 0.6014, 0.7606], ["O", 0.5229, 0.9896, 0.6357], ["Be", 0.9377, 0.2654, 0.8455], ["Be", 0.9383, 0.6363, 0.7567], ["O", 0.8442, 0.0093, 0.7707], ["O", 0.2755, 0.4416, 0.6977], ["O", 0.3534, 0.6905, 0.9651], ["Be", 0.6737, 0.1043, 0.9492], ["Ga", 0.8101, 0.4637, 0.866], ["O", 0.1924, 0.6748, 0.682], ["Ga", 0.9295, 0.5903, 0.9361], ["O", 0.1174, 0.3298, 0.7586], ["O", 0.6233, 0.3172, 0.9631], ["O", 0.4614, 0.3351, 0.6884], ["Ga", 0.0983, 0.2807, 0.7123], ["O", 0.1407, 0.8047, 0.6362], ["O", 0.1121, 0.815, 0.8526], ["O", 0.8379, 0.5515, 0.6812], ["O", 0.6525, 0.2735, 0.6951], ["Be", 0.8521, 0.2089, 0.904], ["Ga", 0.9793, 0.1923, 0.7841], ["O", 0.6368, 0.5832, 0.8966], ["O", 0.3443, 0.84, 0.9188], ["Ga", 0.4607, 0.5473, 0.8847], ["Be", 0.2955, 0.143, 0.9118], ["O", 0.0303, 0.0293, 0.9639], ["Ga", 0.9063, 0.9971, 0.8471], ["O", 0.5194, 0.9973, 0.9642]]}, "definitions": "The barrier for holes is the channel's valence edge less the insulator's, and that for electrons is the insulator's conduction edge less the channel's. By our own rule, the glass's valence edge passes over one filled level for every 20 anions, which in oxides usually puts it 0.2 to 0.7 eV under the highest, and with nitrogen can put it further. Its conduction edge passes over up to as many empty levels that are spread over fewer than ten atoms.", "run_times": ["r²SCAN and HSE06 on the channel's crystal (8 atoms): 8 s on 16 vCPUs (Intel Xeon).", "melt, quench and vibrations of the glass with PET-MAD, 6 runs (135 atoms): 3,420 to 3,479 s each on 4 vCPUs (AMD EPYC).", "r²SCAN relaxation of the glass in the DFT code, 6 runs (135 atoms): 154 to 451 s each on 16 vCPUs (AMD EPYC).", "levels of the glass in the DFT code, once with HSE06 and twice with dielectric-dependent PBE0, 6 runs (135 atoms): 289 to 646 s each on 16 vCPUs (AMD EPYC, Intel Xeon).", "melt and quench of the insulator on the channel with PET-MAD, 10 runs (306 atoms): 882 to 3,652 s each on 16 vCPUs (AMD EPYC, Intel Xeon).", "r²SCAN relaxation of the stack in the DFT code, 10 runs (402 atoms): 173 to 358 s each on 16 vCPUs (AMD EPYC, Intel Xeon)."]}